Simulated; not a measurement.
{"formula": "ScRhCuAl", "space_group": "F-43m", "property": "optical response and colour of a metal", "method": {"name": "r²SCAN", "program": "dft", "known_error": "In our tests on 21 metals, its reflectance near 633 nm missed the measured one by 4 percentage points in the median, but by 19 to 28 in copper, TiN and AuAl₂, and in an earlier test by 38 in VN."}, "notes": ["The spectrum is that of independent particles, without local fields or spin–orbit coupling. The free electrons' damping isn't calculated, but taken as 0.1 eV. The transitions between bands are smeared by 0.1 eV, and their lifetimes, which would smooth peaks and dips, are left out.", "A reflectance is a flat surface's at normal incidence, and the colour is that of its mirror reflection in daylight. They and ε are means over polarisations. The film is free-standing and has that mean ε, and the sunlight is AM1.5G. The sphere is far smaller than the wavelength, and a value for a range is a mean over photon energy. The dip is the lowest clear local minimum from 390 to 750 nm, and its place is only rough.", "r²SCAN puts the filled d bands of Cu too high, so any transitions from them begin too low, in a true metal by some tenths of an eV.", "The lowest plasmon is taken as the first energy at which ε₁ rises through zero with an ε₂ under 2, or under 5 if that zero is sharp. The strongest peak of energy loss can lie far higher. Over 8 eV ε₁ often grazes zero, so the plasmon can be many eV wide, and another zero could have counted. Its energy hasn't been tested against measurement."], "values": {"unscreened_plasma_energy_of_free_electrons_eV": 5.52, "lowest_plasmon_eV": 15.18, "interband_onset_eV": null, "reflectance_percent": {"450 nm": 40, "550 nm": 32, "633 nm": 51, "650 nm": 54}, "permittivity_at_633_nm": {"ε1": -3.7, "ε2": 8.1}, "dip_in_reflectance": {"wavelength_nm": 530, "reflectance_percent": 30}, "interband_ε2": {"0.5 eV": 73, "0.75 eV": 50, "1 eV": 15, "1.25 eV": 13, "1.5 eV": 17, "2 eV": 7.5, "3 eV": 13, "5 eV": 13}, "plasmonic_quality_−ε1/ε2_at_633_nm": 0.46, "colour_CIELAB": {"L*": 67, "a*": 17, "b*": -4, "C*": 17}, "sunlight_absorbed_by_an_opaque_piece_percent": 41, "daylight_through_a_10_nm_film_percent": 49, "absorption_of_a_small_sphere_in_water_um2_per_um3": {"400 to 700 nm": 20, "700 to 1350 nm": 6.8}, "mean_interband_ε2_from_800_to_2500_nm": 30}, "structure": {"cell": {"a": 6.195}, "sites": [["Sc", "4a", 0, 0, 0], ["Rh", "4c", 0.25, 0.25, 0.25], ["Cu", "4d", 0.75, 0.75, 0.75], ["Al", "4b", 0.5, 0.5, 0.5]], "relaxed_in": "r²SCAN", "starting_structure": "a calculated one from the Open Quantum Materials Database"}, "ground_state": {"method": "r²SCAN", "program": "dft", "energy_above_hull_meV_per_atom": 83, "magnetic_order": "none"}, "notes_on_the_results": {"notes": ["The mean ε₁ first rises through zero at 2.17 eV, but with an ε₂ of 6.9 that is too damped to count as a plasmon. The lowest zero that is sharp, or has little loss, is the plasmon at 15.18 eV.", "Up to 8 eV, the mean ε₂ of the transitions between bands has 5 peaks, of which the lowest in energy and the most prominent are 73 at 0.5 eV, 20 at 1.4 eV, 13 at 3.2 eV and 13 at 5.0 eV. It is already over 1 at 0.3 eV, the lowest energy that is looked at, so no onset is given. A clear window, in which it stays under 1 just above the plasmon, is looked for only where the plasmon lies under 5 eV.", "Between 0.5 and 5 eV, a small sphere of it in water absorbs with its most prominent peak at 2.08 eV, where its cross-section for each volume is 29 μm² per μm³ and ε is −1.6 + 7.3i. By 5 eV that cross-section has risen further, to 39. The sphere's plasmon needs ε₁ near −3.5 and a small ε₂."]}, "run_times": {"this_property": ["r²SCAN single point with independent-particle optics (4 atoms, 1,024 k-points, 55 bands, k·p interpolation between the k-points): 23 s on 4 vCPUs (Intel Xeon)."]}}